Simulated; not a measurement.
{"material": "amorphous Sn₆₂Ga₂₆W₁₂ oxide", "nominal_atomic_percent": {"Ga": 8.7, "O": 66.56, "Sn": 20.74, "W": 4.01}, "how_its_cells_were_made": "The learned potential PET-MAD-S 1.6 cooled 6 melts of about 100 atoms (starting temperature 3300 to 3500 K) at 72 to 78 K/ps, with its pressure corrected to DFT's, to 45% of their starting temperature, and then to 300 K in a few ps. VASP, in r²SCAN+rVV10 without spin, then relaxed each glass's atoms and volume at 0 K. Springs kept the hot anions from pairing. So fast a quench leaves more disorder than a real glass has, and the composition may really crystallise or unmix.", "cells": 6, "density": {"method": "The volume that VASP's r²SCAN+rVV10 gave after the learned potential's quench.", "known_error": "It was 4% from the measured density (root mean square) in 45 oxide glasses and dense films.", "g_per_cm3": 6.22}, "thermal_conductivity": {"method": "Calculated by the harmonic theory of Allen and Feldman, in r²SCAN+rVV10 without spin, by our plane-wave PAW DFT code. That relaxed each cell's atoms again at its volume, to 0.003 eV/Å, and found its force constants by perturbation theory, at 500 eV and Γ. They were interpolated to 4×4×4 wavevectors, with the long-ranged forces of the Born charges. A mode's diffusivity sums its couplings to the others by the heat flux, and we gave that sum's delta function a Gaussian's standard deviation of 1.1 to 1.2 meV, which is four spacings of the lower half of the modes. The modes have Bose–Einstein statistics, and the structure is frozen at every temperature. Anharmonicity, the long free paths of sound waves, any electrons' heat and a film's interfaces are left out.", "known_error": "It usually reads low, and it failed its check on films. For about 55 bulk oxide glasses at room temperature, it gave a median 0.8 of the measured value, and 0.65 to 1.1 for eight in ten. About a quarter of those were measured as diffusivities, which we multiplied by our own heat capacities. For 19 oxide and nitride films the median was 0.8 too, but that range was 0.5 to 1.6, and it predicted the changes between one laboratory's films no better than assuming none. In–Zn and In–Ga–Zn oxides read 0.45 to 0.75, and no oxide of Hf or Zr could be checked. Other temperatures are nearly unchecked, and the cold values can be much lower still, as Si₃N₄'s was at 100 K.", "numerical_tests": "In tests on three to fourteen oxide cells each, other k-points, a higher cutoff or HSE06 moved the value at 300 K by under 2%. Twice the atoms moved Al₂O₃'s by 2%, and SiO₂'s by −1 ± 8%. VASP's force constants, with our own sum, agreed within 3% in two cells.", "at_300_k_w_per_m_k": 0.71, "its_standard_error_over_the_cells": 0.01, "by_cell_at_300_k_w_per_m_k": {"1": 0.728, "2": 0.708, "3": 0.748, "4": 0.66, "5": 0.683, "6": 0.73}, "thermal_diffusivity_at_300_k_mm2_per_s": 0.3, "by_temperature_w_per_m_k": {"100 K": 0.378, "150 K": 0.507, "200 K": 0.598, "250 K": 0.663, "300 K": 0.71, "400 K": 0.768, "500 K": 0.801, "600 K": 0.821}}, "minimum_thermal_conductivity": {"method": "Cahill and Pohl's formula, for comparison, with the speeds of sound from Voigt's averages of VASP's r²SCAN+rVV10 elastic constants. For those a learned potential proposed how the ions follow a strain.", "known_error": "For about 75 oxides and nitrides, the value at 300 K was a median 1.0 times the measured one, and 0.7 to 1.6 for eight in ten. Such cells' Young's moduli average about a fifth under the measured ones, so the speeds are probably a tenth low.", "longitudinal_and_transverse_speeds_km_per_s": [4.98, 2.66], "at_300_k_w_per_m_k": 0.93, "at_high_temperature_w_per_m_k": 1.0}, "thermodynamics": {"method": "Our harmonic sums over the same r²SCAN+rVV10 modes of our DFT code, at constant volume.", "known_error": "They weren't checked against measurements. They leave out anharmonicity, expansion, the glass transition and the configurational entropy.", "heat_capacity_j_per_g_k": {"100 K": 0.158, "150 K": 0.236, "200 K": 0.298, "250 K": 0.345, "300 K": 0.38, "400 K": 0.426, "500 K": 0.452, "600 K": 0.469}, "vibrational_entropy_at_300_k_j_per_k_and_mole_of_atoms": 19.4, "zero_point_energy_mev_per_atom": 70.8}, "vibrations": {"method": "Our sums over the same harmonic r²SCAN+rVV10 modes and Allen–Feldman diffusivities of our DFT code, with the cells pooled. A participation ratio is 1 where all atoms share a mode's energy equally.", "known_error": "They weren't checked against measurements. In four cells of various glasses, VASP's wavenumbers agreed within about 5 cm⁻¹ (root mean square). So small a cell describes the lowest band poorly, and overstates a localised mode's participation ratio.", "columns": ["per cent of the modes", "their mean diffusivity in mm²/s", "per cent of the conductivity at 300 K", "their mean participation ratio at Γ", "per cent of the infrared intensity at Γ, by the Born charges of every cell"], "by_wavenumber_per_cm": {"0 to 100": [8.6, 0.567, 21.8, 0.25, 0.9], "100 to 200": [18.9, 0.37, 30.0, 0.34, 5.1], "200 to 300": [16.8, 0.271, 18.3, 0.37, 11.8], "300 to 400": [13.2, 0.205, 9.7, 0.33, 15.3], "400 to 500": [12.1, 0.21, 7.8, 0.26, 19.8], "500 to 600": [10.3, 0.233, 6.2, 0.22, 17.3], "600 to 700": [8.5, 0.213, 3.8, 0.18, 13.3], "700 to 800": [7.1, 0.156, 1.9, 0.13, 8.5], "800 to 900": [2.9, 0.117, 0.5, 0.07, 5.7], "900 to 1000": [1.4, 0.033, 0.0, 0.04, 2.2], "1000 to 1100": [0.2, 0.005, 0.0, 0.01, 0.1]}}, "dielectric_response": {"method": "Perturbation theory in r²SCAN+rVV10 by our DFT code, on a shifted 2×2×2 mesh, with the ions' part from the harmonic modes at Γ. One soft mode can dominate that part in a cell, so these are medians over every cell.", "known_error": "These weren't themselves checked against measurements. In 356 oxide cells both constants were a median 2% above those of a method in VASP, whose static constant erred by about 25% against measured oxides. That one was 1.6 to 1.8 times too high for five of nine films with much La or Zr, and only 0.4 to 0.6 of the four highest measured constants, those of Nb₂O₅, SrTa₂O₆, LaLuO₃ and a bismuth borate.", "electronic_dielectric_constant": 4.03, "static_dielectric_constant": 13.6, "mean_born_charges_e": {"Ga": 3.1, "O": -2.03, "Sn": 4.15, "W": 5.69}}, "run_times": ["r²SCAN+rVV10 relaxation, perturbation theory with a field and Allen–Feldman sums in our DFT code, 6 runs (96 to 104 atoms): 570 to 793 s each on 16 vCPUs (AMD EPYC)."]}